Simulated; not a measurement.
{"formula": "RbNaNpCl5", "space_group": "C2/c", "property": "orbital make-up of the electronic states", "method": {"name": "r²SCAN+U (U = 1 eV on Np), with Löwdin's projections of the states", "program": "dft", "known_error": "We haven't tested it with a U on an f shell, and without a U another choice of orbitals often changes a share by 10 to 60% of itself, and typically moves a centre by 0.1 eV, or by 0.3 for an early metal's d and 0.7 for a metal's p."}, "notes": ["The DFT code projects the states on free atoms' orbitals, made orthogonal by Löwdin's method, and our own script averages over energy, so counts and shares are approximate.", "A shell's centre is the mean energy of the middle 80% of its filled states, over all its element's atoms, and its marks are the means around their 10% and 90% points. Its count includes its share of the bonds, so a formally empty shell has one too.", "Energies are from the valence-band top, and states are counted down to −12 eV, or −17 for Rb 4p, Np 6d and Cl 3p. A shell may have gaps between its marks, so its centre is a mean and needn't be a level. Weight in a distant band can pull a mark far out, and the centre too.", "The U lowers the filled states of the shell that it acts on and raises the empty ones, so these figures depend on its size.", "In reality the 5f states of Np are much changed by spin–orbit coupling and by correlation, which are left out, so their figures are only a rough guide.", "The shares of the highest filled and the lowest empty state are means over any states that are degenerate with them. Those within 0.3 eV can differ, since a flatter band nearby can outweigh that state.", "The rest of the states lies in shells that aren't named, such as most elements' outer s, or in no orbital, as between the atoms. Most metals' empty p shells aren't projected on, so their neighbours' counts and shares take in part of that weight.", "The d shell of Np is wide enough to take in part of the neighbours' states, so its weight in the filled states can be too high.", "These states are calculated without spin–orbit coupling, which would split Rb 4p.", "The remaining notes are on the crystal's structure and ground state.", "The ground state's moments on neptunium are the spins alone, without the orbital moments that spin–orbit coupling brings. The real moments on neptunium, and their order, may be quite different, or they may vanish.", "With spin–orbit coupling a gap in r²SCAN+U is usually too narrow, so it needn't be nearer the real one than the gap without.", "r²SCAN+U can choose the wrong magnetic order, or give one to a crystal that really has none."], "caution": "The crystal's structure or ground state is in some doubt; see the notes after the results.", "values": {"filled_shells": {"Rb 4p": {"electrons_per_atom": 6.0, "centre_eV": -10.57, "lower_mark_eV": -10.6, "upper_mark_eV": -10.5}, "Np 6d": {"electrons_per_atom": 1.6, "centre_eV": null, "lower_mark_eV": null, "upper_mark_eV": -3.1}, "Np 5f": {"electrons_per_atom": 4.2, "centre_eV": -0.35, "lower_mark_eV": -2.0, "upper_mark_eV": -0.1}, "Cl 3p": {"electrons_per_atom": 5.5, "centre_eV": -3.09, "lower_mark_eV": -4.0, "upper_mark_eV": -2.5}}, "shares_within_0.3_eV_of_the_valence_band_top_percent": {"Np 5f": 90, "Cl 3p": 9, "the rest": 1}, "shares_within_0.3_eV_of_the_conduction_band_bottom_percent": {"Np 5f": 94, "Cl 3p": 2, "Np 6d": 2, "the rest": 2}, "shares_of_the_highest_filled_state_percent": {"Np 5f": 86, "Cl 3p": 13, "the rest": 1}, "shares_of_the_lowest_empty_state_percent": {"Np 5f": 95, "Cl 3p": 1, "the rest": 3}, "other_spins_edge_below_the_valence_band_top_eV": 2.32, "other_spins_edge_above_the_conduction_band_bottom_eV": 0.81, "top_and_bottom_have_opposite_spins": false}, "structure": {"cell": {"a": 8.976, "b": 12.877, "c": 10.189, "beta": 111}, "sites": [["Rb", "4e", 0, 0.3467, 0.25], ["Na", "4e", 0, 0.6812, 0.25], ["Np", "4a", 0, 0, 0], ["Cl", "4e", 0, 0.0865, 0.25], ["Cl", "8f", 0.1128, 0.193, 0.6023], ["Cl", "8f", 0.1875, 0.4467, 0.9468]], "relaxed_in": "r²SCAN+U (U = 1 eV on Np)", "starting_structure": "a calculated one from the Alexandria database"}, "ground_state": {"method": "r²SCAN+U", "program": "dft", "energy_above_hull_meV_per_atom": 71, "magnetic_order": "ferromagnetic", "kind_of_order_is_decided_in_this_method": false}, "notes_on_the_results": {"notes": ["Part of Np 6d lies far down, among the s bands, which pull its lower mark down to −15.3 eV, and can pull its centre too, which comes out at −5.69 eV, so neither is given as a value.", "The highest energy at which Rb 4p holds most of the states is −10.51 eV, and the next band begins 5.50 eV above that.", "The remaining notes are on the crystal's structure and ground state.", "The magnetic order is undecided, since the lowest states are too close to rank with confidence.", "The electrons with a U may settle in several states, and this is the lowest that a search found in this cell."]}, "run_times": {"this_property": ["r²SCAN+U single point with density of states (16 atoms, 48 k-points, 384-point k-mesh for the density of states, spin-polarised): 2.6 min on 16 vCPUs (Intel Xeon)."]}}